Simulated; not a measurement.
{"formula": "BiMg2GaO6", "space_group": "R3", "property": "Raman spectrum", "method": {"name": "harmonic modes at Γ, from force constants, Born charges and Raman tensors by perturbation theory in r²SCAN, with Placzek's formula for a powder's areas at 532 nm and 300 K, off resonance", "program": "The DFT code, with our own scripts for the modes, their symmetries and their areas", "known_error": "In our tests on 40 insulators, half of 110 measured Raman lines were met within 1.4%, and nine in ten within 7%; the line of largest area was the one that is measured strongest in 8 of 10 crystals (whose spectra we took from memory), and no efficiency was set against a measured one."}, "notes": ["Strongest means of largest area. Widths aren't calculated, and a narrow line may stand taller.", "Only a few kinds of bond are examined in naming a mode's motion, so it may also stretch others.", "The vibrations are calculated without spin–orbit coupling, which can shift them with such heavy atoms.", "Stability away from Γ wasn't calculated.", "The remaining notes are on the crystal's structure and ground state.", "The gap in r²SCAN is typically 20 to 30% too narrow, by our tests."], "caution": "Some of these results are doubtful; see the notes after them.", "values": {"lines_allowed_by_symmetry": 18, "strongest_line_cm-1": 640, "strongest_line_percent_of_area": 58, "strongest_line_efficiency_1e-9_per_cm_per_sr": 1600, "total_efficiency_1e-9_per_cm_per_sr": 2800, "lines": [{"frequency_cm-1": 180, "symmetry": "A", "area_percent_of_strongest": 10, "kinetic_energy_and_motion": "Ga 41%, Bi 31%, Mg 23%"}, {"frequency_cm-1": 201, "symmetry": "E", "area_percent_of_strongest": 1, "kinetic_energy_and_motion": "Ga 50%, Bi 34%"}, {"frequency_cm-1": 227, "symmetry": "A", "area_percent_of_strongest": 4, "kinetic_energy_and_motion": "O 44%, Ga 33%, Mg 15%"}, {"frequency_cm-1": 272, "symmetry": "E", "area_percent_of_strongest": "<1", "kinetic_energy_and_motion": "O 51%, Mg 25%, Ga 16%"}, {"frequency_cm-1": 292, "symmetry": "E", "area_percent_of_strongest": 1, "kinetic_energy_and_motion": "O 78%"}, {"frequency_cm-1": 312, "symmetry": "A", "area_percent_of_strongest": 5, "kinetic_energy_and_motion": "Mg 56%, O 43%; stretches Mg–O"}, {"frequency_cm-1": 316, "symmetry": "E", "area_percent_of_strongest": 4, "kinetic_energy_and_motion": "O 60%, Mg 35%; stretches Mg–O"}, {"frequency_cm-1": 358, "symmetry": "E", "area_percent_of_strongest": 3, "kinetic_energy_and_motion": "Mg 53%, O 44%"}, {"frequency_cm-1": 366, "symmetry": "A", "area_percent_of_strongest": 2, "kinetic_energy_and_motion": "Mg 79%; stretches Mg–O"}, {"frequency_cm-1": 414, "symmetry": "A", "area_percent_of_strongest": 4, "kinetic_energy_and_motion": "O 98%"}, {"frequency_cm-1": 419, "symmetry": "E", "area_percent_of_strongest": 3, "kinetic_energy_and_motion": "O 64%, Mg 33%; stretches Mg–O"}, {"frequency_cm-1": 458, "symmetry": "E", "area_percent_of_strongest": 3, "kinetic_energy_and_motion": "O 78%, Mg 18%; stretches Mg–O"}, {"frequency_cm-1": 458, "symmetry": "A", "area_percent_of_strongest": 10, "kinetic_energy_and_motion": "O 88%; stretches Mg–O"}, {"frequency_cm-1": 516, "symmetry": "E", "area_percent_of_strongest": 3, "kinetic_energy_and_motion": "O 96%"}, {"frequency_cm-1": 519, "symmetry": "A", "area_percent_of_strongest": 12, "kinetic_energy_and_motion": "O 98%; stretches Mg–O"}, {"frequency_cm-1": 542, "symmetry": "A", "area_percent_of_strongest": 3, "kinetic_energy_and_motion": "O 98%; stretches Ga–O"}, {"frequency_cm-1": 616, "symmetry": "E", "area_percent_of_strongest": 4, "kinetic_energy_and_motion": "O 97%"}, {"frequency_cm-1": 640, "symmetry": "A", "area_percent_of_strongest": 100, "kinetic_energy_and_motion": "O 100%; stretches Ga–O"}], "optical_modes_by_where_symmetry_allows_them": {"Raman and infrared": "9A + 9E"}, "mean_electronic_permittivity": 4.6}, "structure": {"cell": {"a": 5.212, "c": 13.942}, "sites": [["Bi", "3a", 0, 0, 0], ["Mg", "3a", 0, 0, 0.2085], ["Mg", "3a", 0, 0, 0.7103], ["Ga", "3a", 0, 0, 0.4981], ["O", "9b", 0.0134, 0.6989, 0.1052], ["O", "9b", 0.0416, 0.3741, 0.2682]], "relaxed_in": "r²SCAN", "starting_structure": "a calculated one from the Alexandria database"}, "ground_state": {"method": "r²SCAN", "program": "dft", "energy_above_hull_meV_per_atom": 36, "magnetic_order": "none"}, "notes_on_the_results": {"notes": ["In the vibration at 640 cm⁻¹, with the largest move of an atom taken as 0.1 Å, the first-order changes of length include +0.08 to +0.09 Å for Ga–O (1.94 to 2.10 Å long, and changing most at 1.94), −0.04 to +0.05 Å for Mg–O (2.03 to 2.16 Å long, and changing most at 2.03) and −0.10 to −0.08 Å for Bi–O (2.07 to 2.17 Å long, and changing most at 2.07).", "For the three strongest lines, the sites with at least 15% of the kinetic energy are: O2 (52%) and O1 (48%) in the A line at 640 cm⁻¹; O2 (67%) and O1 (31%) in the A line at 519 cm⁻¹; Ga (41%), Bi (31%) and Mg2 (20%) in the A line at 180 cm⁻¹. An element's sites are numbered in the structure's order.", "With a least direct gap of only 1.94 eV in r²SCAN, the Raman strengths are rough, and in our test a gap of 1.2 eV gave ZnO the wrong strongest line. They grow fast as a gap narrows, so any error in the gap shows in them, and a laser of 2.33 eV that is near the real gap, or above it, gives other strengths, by resonance.", "Polar modes are given at their transverse frequencies, with only the Raman area that is scattered within about 15 cm⁻¹ of those. Their longitudinal and oblique waves scatter at other frequencies, up to 663 cm⁻¹, and are left out of the lines, the total and the shares."]}, "run_times": {"this_property": ["r²SCAN DFPT Γ-point phonons, permittivity and Born charges with their ground state (10 atoms, 5×5×5 k-mesh, further k-points of its own for the field's response): 28 s on 16 vCPUs (AMD EPYC).", "r²SCAN DFPT Raman tensors and χ⁽²⁾ with their ground state (10 atoms, 5×5×5 k-mesh, further k-points of its own for the field's response): 83 s on 16 vCPUs (AMD EPYC).", "Together these used 30 vCPU-minutes."]}}